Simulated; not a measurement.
{"formula": "RbCaTmBr6", "space_group": "P-31c", "property": "relaxed structure and formation energy", "method": {"name": "r²SCAN+rVV10", "program": "our DFT code"}, "notes": ["A learned potential took the relaxation's first steps, and DFT finished it. No distortion of lower symmetry was looked for, except any that an order of spins or orbitals brings, so the crystal may be unstable against one.", "The hull is built from a list of measured and predicted phases of these elements, in the same method. Most of those were relaxed by a learned potential and then loosely by DFT, which in a few left the potential's cell as it was.", "Our list of phases has no other structure of this formula, so none was compared.", "Tm is calculated as trivalent, with its 4f electrons held in the core, so their moment and levels are left out. Its PAW file is pslibrary's, regenerated with an added f projector that was set by agreement with VASP.", "Holding 4f in the core leaves false steps in formation energy from one lanthanide to the next. The energy above the hull mostly cancels these steps. A frozen 4f shell overstates the lanthanides' contraction. In our r²SCAN tests against measured cells, insulators' volumes were typically 2% too large with Pr or Nd and 1 to 2% too small with Dy to Tm, against 0.5% too large with Y, La or Lu. Tm's empty 4f level may really lie below the conduction band, and narrow the gap.", "The gap in r²SCAN+rVV10 is usually too narrow, unless a real 4f level lies inside it."], "structure": {"cell": {"a": 7.339, "c": 14.204}, "sites": [["Rb", "2b", 0, 0, 0], ["Ca", "2c", "1/3", "2/3", 0.25], ["Tm", "2d", "2/3", "1/3", 0.25], ["Br", "12i", 0.013, 0.3819, 0.6362]], "relaxed_in": "r²SCAN+rVV10", "before_relaxation": {"source": "a calculated one from the Alexandria database", "space_group": "P-31c", "cell": {"a": 7.443, "c": 15.068}, "sites": [["Rb", "2b", 0, 0, 0], ["Ca", "2c", "1/3", "2/3", 0.25], ["Tm", "2d", "2/3", "1/3", 0.25], ["Br", "12i", 0.0138, 0.3814, 0.6424]]}}, "values": {"formation_energy_eV_per_atom": -2.167, "energy_above_hull_meV_per_atom": 11, "band_gap_eV": 5.28, "gap_is_direct": false, "least_direct_gap_eV": 5.3, "density_g_per_cm3": 3.88, "volume_Å3_per_atom": 36.8, "magnetic_order_without_4f_moments": "none", "dimensions_of_bonding": 3, "is_polar": false, "nearest_neighbours_Å": {"Tm–Br": 2.76, "Ca–Br": 2.88, "Rb–Br": 3.37}, "neighbours": {"Rb": "6 Br at 3.37 Å [RbBr₆ octahedron]", "Ca": "6 Br at 2.88 Å [CaBr₆ octahedron, angles 80 to 98°]", "Tm": "6 Br at 2.76 Å [TmBr₆ octahedron, angles 85 to 98°]", "Br": "1 Tm at 2.76 Å, 1 Ca at 2.88 Å and 1 Rb at 3.37 Å"}, "lowest_mixture_of_other_formulas": [{"formula": "RbCaBr3", "space_group": "Cmcm", "share_of_atoms": 0.556, "formation_energy_eV_per_atom": -2.219, "structure_is_by_analogy": true}, {"formula": "TmBr3", "space_group": "C2/m", "share_of_atoms": 0.444, "formation_energy_eV_per_atom": -2.126, "structure_is_by_analogy": true}], "energy_above_that_mixture_meV_per_atom": 11}, "notes_on_the_results": {"notes": ["Through its 6 Br, Ca shares edges with 3 Tm. Through its 6 Br, Tm shares edges with 3 Ca. That count leaves out Rb.", "The formation energy is relative to bcc Rb, fcc Ca, hcp Tm (taken without spin, though weak 5d moments would lower that metal by about 25 meV per atom in r²SCAN with 4f frozen) and solid Br₂.", "No moments survive from a start with parallel spins.", "The band gap is indirect, from a point near k = (0.33, 0, 0) to M. At their nearest, the two edges' k-points lie 0.16 Å⁻¹ apart. The least direct gap lies at M. Here k is in the reciprocal axes of the conventional cell."], "on_the_method": {"known_error": "On compounds with a large volume per atom in our tests, it missed measured formation enthalpies by 0.06 eV per atom and volumes by 1.7% on average. Its competing phases and elements may have used any of our builds. Put on one zero, their energies agreed within 0.13 meV per atom in nine of ten, but about one magnetic run in fifty ended in another state."}}, "run_times": {"relaxation_and_ground_state": ["The learned potential PET-OMat, first guess at the structure, which DFT may not use (18 atoms): 12 s on 4 vCPUs (AMD EPYC).", "Our DFT code, r²SCAN+rVV10 single point (18 atoms, 18 k-points, spin-polarised): 26 s on 4 vCPUs (Intel Xeon).", "Our DFT code, r²SCAN+rVV10 relaxation, 2 runs (18 atoms): 12 s (75 k-points, 2 steps) and 31 s (18 k-points, 8 steps) on 16 vCPUs (Intel Xeon).", "Our DFT code, r²SCAN+rVV10 single point with band energies, 2 runs (18 atoms, 18 k-points): 13 s (bands at 18 k-points) and 14 s (bands at 29 k-points) on 16 vCPUs (Intel Xeon).", "Together these used 21 vCPU-minutes."]}}